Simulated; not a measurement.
{"formula": "BeO", "space_group": "P6_3mc", "property": "the elastic constants, and the bulk, shear and Young's moduli", "method": {"name": "small strains, starting from the crystal as relaxed in optB88-vdW", "program": "VASP 6.6.1", "run_in": "optB88-vdW", "as_run": ["VASP strained the relaxed crystal, in optB88-vdW."], "in_general": "The cell is strained slightly along each independent direction, its atoms are relaxed, and the elastic constants are read from the stresses, in the ground state's own method and magnetic order. The moduli are Hill's means for a dense polycrystal at 0 K. They say how a perfect crystal gives at first, and nothing of when it yields or breaks. Our DFT code, VASP or ABINIT gives the forces and stresses, and our own scripts fit the constants to them. Outside our DFT code they also relax the atoms, and they correct VASP's stress for its cutoff."}, "notes": ["VASP strained the relaxed crystal, in optB88-vdW."], "structure": {"cell": {"a": 2.706, "c": 4.398}, "sites": [["Be", "2b", "1/3", "2/3", 0], ["O", "2b", "1/3", "2/3", 0.3775]], "relaxed_in": "optB88-vdW", "starting_structure": "a measured one from the Crystallography Open Database"}, "values": {"bulk_modulus_in_GPa": 215, "shear_modulus_in_GPa": 159, "Young's_modulus_in_GPa": 383}, "notes_on_the_results": {"notes": ["Elastic constants in GPa (atoms relaxed under strains of about 1%, x along a and y in the plane of a and b): C₁₁ = 442, C₁₂ = 119, C₁₃ = 83.2, C₃₃ = 481, C₄₄ = 141.", "A polycrystal, by Hill's mean: bulk modulus 215 GPa, shear modulus 159 GPa, Young's modulus 383 GPa, Poisson's ratio 0.20."]}, "run_times": {"this_calculation": ["The learned potential PET-OMat, finite-difference Hessian to precondition DFT's relaxation, 4 runs (4 atoms): 9 to 10 s each on 4 vCPUs (AMD EPYC), summing to 37 s.", "VASP, optB88-vdW relaxation in a fixed cell for the elastic constants, 4 runs (4 atoms, 847 k-points): from 14 s (2 steps) to 33 s (3 steps) on 16 vCPUs (AMD EPYC), summing to 95 s.", "Together these used 28 vCPU-minutes."]}}